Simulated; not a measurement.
{"formula": "MnI3", "space_group": "C2/m", "property": "magnetic ground state among collinear orders", "method": {"name": "r²SCAN+U+rVV10 (U = 1.7 eV on Mn)", "program": "dft", "known_error": "On oxides and halides with a U in our tests, it told rightly whether a magnet has a net moment or is an antiferromagnet in 158 of 184, missed measured ordered moments by 0.3 μB on average, and gave an order to 10 of 11 that really have none. Its competing phases and elements may have used any of our builds. Put on one zero, their energies agreed within 0.13 meV per atom in nine of ten, but about one magnetic run in fifty ended in another state."}, "notes": ["The moments are spins alone, and a site's is that within a sphere whose radius is about 0.4 of its atom's shortest bond.", "A label such as I1 counts that element's sites, in the structure's order.", "The values with spin–orbit coupling rest on a further run, with no atom moved and the spins started along c. All the others leave it out.", "The polarisation is averaged over about 0.1 eV."], "caution": "Some of these results are doubtful; see the notes after them.", "structure": {"cell": {"a": 7.007, "b": 12.124, "c": 6.941, "beta": 110.4}, "sites": [["Mn", "4g", 0, 0.1663, 0], ["I", "4i", 0.2407, 0, 0.255], ["I", "8j", 0.2452, 0.1713, 0.7515]], "relaxed_in": "r²SCAN+U+rVV10 (U = 1.7 eV on Mn)", "starting_structure": "a calculated one from the Alexandria database"}, "values": {"magnetic_order": "ferromagnetic", "kind_of_order_is_decided_in_this_method": true, "net_moment_μB_per_formula_unit": 4.0, "magnetisation_T": 0.34, "site_moments_μB": {"Mn": 4.38, "I1": -0.13, "I2": -0.14}, "spin_polarisation_at_fermi_level_percent": 99, "whole_band_gap_of_the_insulating_spin_eV": 2.76, "with_spin_orbit": {"sizes_of_spin_moments_μB": {"Mn": 4.4}, "net_spin_moment_μB_per_formula_unit": 4.19}, "without_it_on_the_same_k_points": {"sizes_of_spin_moments_μB": {"Mn": 4.38}, "net_spin_moment_μB_per_formula_unit": 4.0}, "list_of_orders": [{"order": "parallel spins", "energy_meV_per_magnetic_atom": 0}, {"order": "spins opposed in none of the Mn–Mn pairs at 4.05 Å and half at 6.90 Å", "energy_meV_per_magnetic_atom": 33}, {"order": "spins opposed in 2/3 of the Mn–Mn pairs at 4.05 Å and all at 6.90 Å", "energy_meV_per_magnetic_atom": 53}, {"order": "spins opposed in 2/3 of the Mn–Mn pairs at 4.05 Å and none at 6.90 Å", "energy_meV_per_magnetic_atom": 55}, {"order": "spins opposed in all of the Mn–Mn pairs at 4.05 Å and none at 6.90 Å", "energy_meV_per_magnetic_atom": 76}]}, "ground_state": {"method": "r²SCAN+U+rVV10", "program": "dft", "energy_above_hull_meV_per_atom": 105}, "notes_on_the_results": {"notes": ["By their coarse meshes of k-points, the list's energies can be several meV off.", "This is the lowest state found from 18 collinear starts. The list's distances and energies, per Mn, are from rougher runs with fewer k-points, on the structure relaxed from parallel spins. One opposed order ends in a cell of another shape, which differs from this one by a strain of up to 8%, and lies 26 meV per Mn above this state. That isn't a coupling of the spins. An order that turns over less often, as with two layers up and two down, or unevenly, as with one spin in four, lies closer to parallel spins, at +21 meV per Mn with the full k-points, but isn't counted as the best other state. The list leaves out further states, from +59 up.", "The electrons with a U may settle in several states, and this is the lowest that a search found in this cell.", "It is a half-metal, with its gap in the minority spin.", "The crystal comes out as a metal with its U, which suits insulators: a U favours moments, and an order of charges or orbitals that would open a gap can be missed."]}}